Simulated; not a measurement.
{"formula": "K2CuNbS4", "space_group": "Fddd", "property": "electric field gradients and quadrupole couplings", "method": {"name": "r²SCAN+rVV10", "program": "dft", "known_error": "In our tests on 74 crystals, 83 quadrupole couplings of various elements lay typically 10% from the measured ones, and within 25% four times in five, though small ones can be far off."}, "notes": ["The gradients are for atoms at rest. Vzz is the tensor's principal value of largest size. A coupling is the size of eQVzz/h, for the isotope's tabulated quadrupole moment Q (Stone, IAEA, INDC(NDS)-0833, 2021).", "The remaining notes are on the crystal's structure and ground state.", "A crystal with this formula and space group has been made, but this one began from another, predicted structure, and needn't have the same arrangement of atoms.", "r²SCAN+rVV10 puts Cu's and Ag's filled d levels too high, so such a compound's gap is typically 0.6 to 1.1 eV too narrow, and can close."], "caution": "Some of these results are doubtful; see the notes after them.", "structure": {"origin_choice": 2, "cell": {"a": 5.49, "b": 13.035, "c": 22.841}, "sites": [["K", "16g", 0.125, 0.125, 0.3029], ["Cu", "8a", 0.125, 0.125, 0.125], ["Nb", "8b", 0.125, 0.125, 0.625], ["S", "32h", 0.1237, 0.273, 0.8192]], "relaxed_in": "r²SCAN+rVV10", "starting_structure": "a calculated one from the Alexandria database"}, "values": {"sites": {"K": {"Vzz_1e21_V_per_m2": 1.0, "asymmetry": 0.81, "isotope": "39K", "quadrupole_coupling_size_MHz": 1.45, "highest_NQR_line_MHz": 0.802}, "Cu": {"Vzz_1e21_V_per_m2": -1.83, "asymmetry": 0.31, "Vzz_axis": "along a", "isotope": "63Cu", "quadrupole_coupling_size_MHz": 9.73, "highest_NQR_line_MHz": 4.94}, "Nb": {"Vzz_1e21_V_per_m2": -6.8, "asymmetry": 0.22, "isotope": "93Nb", "quadrupole_coupling_size_MHz": 52.6, "highest_NQR_line_MHz": 8.73}, "S": {"Vzz_1e21_V_per_m2": 3.99, "asymmetry": 0.39, "isotope": "33S", "quadrupole_coupling_size_MHz": 6.7, "highest_NQR_line_MHz": 3.43}}}, "ground_state": {"method": "r²SCAN+rVV10", "program": "dft", "energy_above_hull_meV_per_atom": 7, "magnetic_order": "none"}, "notes_on_the_results": {"notes": ["By Löwdin's projections, Cu's d orbitals hold 9.70 electrons, and dxy + dx²−y² − (dxz + dyz)/2 − dz² is +0.03, with z along the axis of Vzz. These counts move charge from anions to cations, so they compare only between sites with like neighbours, and to about 0.03 electron. A positive imbalance makes Vzz more positive, but uneven p orbitals, which aren't counted, often outweigh it.", "Where the asymmetry is near 1, Vzz's sign and axis say little.", "The remaining notes are on the crystal's structure and ground state.", "The crystal lies 7 meV per atom above another structure of this formula, a measured one (COD 8103944) in space group Fddd too but with its atoms arranged differently."]}, "run_times": {"this_property": ["r²SCAN+rVV10 single point with electric field gradients (16 atoms, 160 k-points): 24 s on 16 vCPUs (Intel Xeon).", "r²SCAN+rVV10 single point (16 atoms, 160 k-points): 22 s on 16 vCPUs (Intel Xeon).", "Together these used 12 vCPU-minutes."]}}